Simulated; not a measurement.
{"formula": "Y2MgNi3Ge4", "space_group": "P-4m2", "property": "orbital make-up of the electronic states", "method": {"name": "r²SCAN, with Löwdin's projections of the states", "program": "our DFT code", "known_error": "In our tests on 61 crystals, our DFT code and VASP agreed within 0.05 eV on a centre and 1 point on a share nine times in ten, but another choice of orbitals often changes a share by 10 to 60% of itself, and typically moves a centre by 0.1 eV, or by 0.3 for an early metal's d and 0.7 for a metal's p."}, "notes": ["Our DFT code projects the states on free atoms' orbitals, made orthogonal by Löwdin's method, and our own script averages over energy, so counts and shares are approximate.", "A shell's centre is the mean energy of the middle 80% of its filled states, over all its element's atoms, and its marks are the means around their 10% and 90% points. Its count includes its share of the bonds, so a formally empty shell has one too.", "Energies are from the Fermi level, and states are counted down to −12 eV, or −17 for Y 4d, Ge 4s and Ge 4p. A shell may have gaps between its marks, so its centre is a mean and needn't be a level. Weight in a distant band can pull a mark far out, and the centre too.", "Densities of states are of both spins, and are converged to about 5%, except beside narrow peaks and in dips. Those at the Fermi level are averaged over about 0.1 eV, so beside a steep edge they take in its tail.", "The rest of the states lies in shells that aren't named, such as most elements' outer s, or in no orbital, as between the atoms. Most metals' empty p shells aren't projected on, so their neighbours' counts and shares take in part of that weight.", "The d shell of Y is wide enough to take in part of the neighbours' states, so its weight in the filled states and at the Fermi level can be too high."], "structure": {"cell": {"a": 4.062, "c": 10.179}, "sites": [["Y", "2g", 0, 0.5, 0.2646], ["Mg", "1a", 0, 0, 0], ["Ni", "1b", 0.5, 0.5, 0], ["Ni", "2g", 0, 0.5, 0.6177], ["Ge", "1c", 0.5, 0.5, 0.5], ["Ge", "1d", 0, 0, 0.5], ["Ge", "2g", 0, 0.5, 0.8461]], "relaxed_in": "r²SCAN", "starting_structure": "a calculated one from the Alexandria database"}, "values": {"filled_shells": {"Y 4d": {"electrons_per_atom": 2.2, "centre_eV": -2.71, "lower_mark_eV": -8.2, "upper_mark_eV": -0.5}, "Ni 3d": {"electrons_per_atom": 8.9, "centre_eV": -2.13, "lower_mark_eV": -3.7, "upper_mark_eV": -0.9}, "Ge 4s": {"electrons_per_atom": 1.4, "centre_eV": -9.09, "lower_mark_eV": -11.2, "upper_mark_eV": -4.8}, "Ge 4p": {"electrons_per_atom": 3.2, "centre_eV": -3.29, "lower_mark_eV": -6.3, "upper_mark_eV": -0.9}}, "states_at_the_fermi_level_per_eV_per_atom": 0.36, "mean_states_per_eV_per_atom_in_ranges_from_the_fermi_level": {"−1.5 to 0 eV": 0.78, "−0.3 to 0 eV": 0.41, "0 to 0.3 eV": 0.35, "0 to 1.5 eV": 0.3}, "shares_at_the_fermi_level_percent": {"Ni 3d": 38, "Ge 4p": 29, "Y 4d": 22, "Ge 4s": 5, "the rest": 7}, "states_at_the_fermi_level_per_eV_per_atom_of_its_element": {"Y 4d": 0.39, "Ni 3d": 0.45, "Ge 4s": 0.043, "Ge 4p": 0.27}}, "ground_state": {"method": "r²SCAN", "program": "our DFT code", "energy_above_hull_meV_per_atom": 33, "magnetic_order": "none"}, "notes_on_the_results": {"notes": ["Within 1.5 eV of the Fermi level the density of states, per eV and atom and averaged over about 0.1 eV, is highest (1.37) at −1.30 eV. Within 1.5 eV of the Fermi level it is lowest (0.12) at +1.30 eV."]}, "run_times": {"this_property": ["Our DFT code, r²SCAN single point with density of states (10 atoms, 324 k-points, 1,792-point k-mesh for the density of states): 34 s on 16 vCPUs (AMD EPYC)."]}}